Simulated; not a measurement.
{"formula": "Mg3Nb2O8", "space_group": "Cmce", "property": "relaxed structure and formation energy", "method": {"name": "r²SCAN", "program": "dft", "known_error": "On oxides and halides in our tests, it missed measured formation enthalpies by 0.07 eV per atom and volumes by 1% on average. Its competing phases and elements may have used any of our builds. Put on one zero, their energies agreed within 0.13 meV per atom in nine of ten, but about one magnetic run in fifty ended in another state."}, "notes": ["A learned potential took the relaxation's first steps, and DFT finished it. No distortion of lower symmetry was looked for, except any that an order of spins or orbitals brings, so the crystal may be unstable against one.", "The hull is built from a list of measured and predicted phases of these elements, in the same method. Most of those were relaxed by a learned potential and then loosely by DFT, which in a few left the potential's cell as it was.", "In our tests the cohesive energies of 22 transition metals missed by 0.4 eV per atom on average, and a compound carries its elements' errors in proportion.", "A label such as Mg1 counts that element's sites, in the structure's order.", "The formation energy is relative to hcp Mg, bcc Nb and O₂ molecules.", "Our list of phases has no other structure of this formula, so none was compared.", "In a wide-gap oxide of Ti, V, Nb, Ta, Mo or W, the gap in r²SCAN is typically 0 to 15% below the measured edge of absorption, by our tests."], "structure": {"cell": {"a": 6.124, "b": 11.861, "c": 8.574}, "sites": [["Mg", "4a", 0, 0, 0], ["Mg", "8e", 0.25, 0.1305, 0.25], ["Nb", "8f", 0, 0.1246, 0.6176], ["O", "8f", 0, 0.0012, 0.2423], ["O", "8f", 0, 0.2434, 0.2322], ["O", "16g", 0.2418, 0.1162, 0.4917]], "relaxed_in": "r²SCAN", "before_relaxation": {"source": "a guess, made by putting other elements into another crystal's structure, and relaxing or resizing it with learned potentials", "space_group": "Cmce", "cell": {"a": 6.144, "b": 11.863, "c": 8.545}, "sites": [["Mg", "4a", 0, 0, 0], ["Mg", "8e", 0.25, 0.1318, 0.25], ["Nb", "8f", 0, 0.1232, 0.6188], ["O", "8f", 0, 0.0031, 0.2414], ["O", "8f", 0, 0.2441, 0.2323], ["O", "16g", 0.2412, 0.1159, 0.4922]]}}, "values": {"formation_energy_eV_per_atom": -2.953, "energy_above_hull_meV_per_atom": 46, "cohesive_energy_eV_per_atom": 6.09, "band_gap_eV": 4.99, "gap_is_direct": false, "least_direct_gap_eV": 5.07, "density_g_per_cm3": 4.12, "volume_Å3_per_atom": 11.98, "magnetic_order": "none", "dimensions_of_bonding": 3, "is_polar": false, "nearest_neighbours_Å": {"Nb–O": 1.83, "Mg–O": 2.04}, "neighbours": {"Mg1": "6 O (2 at 2.08 and 4 at 2.10 Å) [MgO₆ octahedron, angles 82 to 98°]", "Mg2": "6 O (2 at 2.04, 2 at 2.08 and 2 at 2.17 Å) [MgO₆ octahedron, angles 86 to 98°]", "Nb": "4 O (2 at 1.83, 1 at 1.85 and 1 at 1.92 Å) [NbO₄ tetrahedron]", "O1": "1 Nb at 1.92 Å and 3 Mg (1 at 2.08 and 2 at 2.17 Å)", "O2": "1 Nb at 1.85 Å and 2 Mg at 2.04 Å", "O3": "1 Nb at 1.83 Å and 2 Mg at 2.08 and 2.10 Å"}, "shortest_distances_of_other_pairs_Å": {"Mg–Mg": 3.06, "Mg–Nb": 3.47, "Nb–Nb": 3.58}, "lowest_mixture_of_other_formulas": [{"formula": "Mg4Nb2O9", "space_group": "P-3c1", "share_of_atoms": 0.769, "formation_energy_eV_per_atom": -3.001, "structure_is_from": "the Materials Project"}, {"formula": "MgNb2O6", "space_group": "Pbcn", "share_of_atoms": 0.231, "formation_energy_eV_per_atom": -2.993, "structure_is_from": "the Materials Project"}], "energy_above_that_mixture_meV_per_atom": 46}, "notes_on_the_results": {"notes": ["Through its 6 O, each Mg shares edges with 4 Mg, and corners with 6 Nb. Through its 4 O, Nb shares corners with 9 Mg.", "The relaxed crystal is itself among the listed phases, one built by analogy with a form of Mg₃V₂O₈.", "No moments survive from a start with parallel spins.", "The band gap is indirect, from Γ to a point near k = (0.22, 1, 0). The least direct gap lies at the zone-boundary point k = (0, 1, 0). Here k is in the reciprocal axes of the conventional cell."]}, "run_times": {"relaxation_and_ground_state": ["The learned potential PET-MAD, first guess at the structure, which DFT may not use (26 atoms): 20 s on 4 vCPUs (Intel Xeon).", "r²SCAN single point (26 atoms, 45 k-points, spin-polarised): 14 s on 4 vCPUs (AMD EPYC).", "r²SCAN single point (26 atoms, 144 k-points): 10 s on 16 vCPUs (AMD EPYC).", "r²SCAN relaxation (26 atoms, 45 k-points, 5 steps): 8 s on 16 vCPUs (AMD EPYC).", "r²SCAN single point with band energies, 2 runs (26 atoms, 45 k-points): 7 s (bands at 20 k-points) and 9 s (bands at 46 k-points) on 16 vCPUs (AMD EPYC).", "Together these used 11 vCPU-minutes."]}}